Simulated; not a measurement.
{"film": "amorphous In–Ga–Zn oxide (In:Ga:Zn = 2:2:1)", "defect": "one added H", "method": "Plane-wave PAW DFT in VASP 6.6.1, with the potentials In_d, Ga_d_GW, Zn, O and H, at 450 eV, in a periodic amorphous cell of about 72 metal atoms, made self-consistent at the one k-point (¼, ¼, ¼). Each run begins with a rough one in PBEsol, which in a charged cell gives a BRMIX warning, as it starts from neutral atoms. Every run is a single point at a structure that r²SCAN relaxed in our DFT code, in a cell that a learned potential had quenched. A defect's structure is a minimum from a search about one site. It needn't be the lowest there, nor its charge the stable one. The cell has one defect for about 100 O, and a uniform background cancels any charge. Its O are matched to the perfect film's by the least movement, which also names any vacant site, and a distance from the defect is from the nearest of that site and its H. r²SCAN and LAK are meta-GGAs, and HSE06 is a screened hybrid. A shift is a core electron's binding energy, as XPS sees it, less its element's mean in the perfect cell. An initial-state shift has no hole, and is that of the depth of r²SCAN's 1s level, for the metals too. A shift with the hole comes from the cost in total energy of taking an electron from one atom's O 1s, In 3d, Ga 2p or Zn 2p shell and out of the cell, while the valence electrons relax, without spin, and the atoms and the other core electrons are held. That cost less the 1s level's depth is set against its mean over eight O, or two atoms of that metal, drawn at random from the perfect cell, and the difference is added to the initial-state shift. A defect's cell is aligned with the perfect one on the levels of the half of the atoms that lie furthest from the defect. The atoms described are any hydroxyl's O, the nearest metal to any H on metal and, where electrons are trapped, the nearby metal or pair of metals whose spheres gain most s electrons in r²SCAN. Beside an H, those must also match the metals that hold the electrons in our DFT code. If that leaves no O or no metal, the most changed one is added, which is that within 4 Å whose 1s level the defect moves most, up or down. In, Ga and Zn count as bonded to O within 2.65, 2.35 and 2.5 Å, and to H within 2.45, 2.2 and 2.25, and H to O within 1.3.", "film's_making": "The film is modelled by 8 cubic, periodic and stoichiometric cells of 168 atoms, with no surface and no hydrogen of their own. A learned potential cooled each from a melt, at 10 K/ps from 1,900 to 700 K, at no pressure. r²SCAN relaxed the cells to zero pressure, though a cube keeps a shear stress of about 1 GPa, and aged them: it put a vacancy (neutral, and +2) or a proton at each O, or a hydride beside each metal atom, relaxed, undid that and relaxed again, and kept any form that was over 0.04 eV lower with no O–O or metal–metal bond. A wider search can still find lower ones. A sputtered or ALD film isn't made so, and its structure may differ.", "known_errors": "An initial-state shift can have the wrong sign beside a defect: in our first 450 or so defects, r²SCAN's hole added 0.4 to 1.0 eV at a hydroxyl, and took 0.3 to 1.0 eV from a metal with trapped electrons, 0.2 ± 0.1 from a hydride's metal and 0.1 ± 0.2 from an O beside a vacancy. Beside a charged defect that was alone, with no free carriers, the shifts would be roughly 0.2 eV higher for each positive charge and lower for each negative one, which can be 100% of them, and that isn't added. The few drawn atoms leave the zero of the shifts with a hole unsure by about 0.04 eV, or 8% of a shift of 0.5 eV. In five defects' cells, a cutoff of 600 eV or four k-points moved r²SCAN's shifts by at most 0.01 eV, or 2% of their mean size. Between gases, such shifts were within about 5% of those of PySCF with all electrons, though each metal had only two or three gases. No larger cell was tried, and no second code has repeated a film.", "lab_check": "Against hydroxyls' measured O 1s shifts in eight crystalline hydroxides and oxyhydroxides, r²SCAN's were 14% (0.16 eV) off on average, mostly too small, which passes our bar of 25%. LAK's and HSE06's were 12% off. In amorphous InGaZnO₄, ZnGa₂O₄ and ZnAl₂O₄, seven separations of O 1s from a metal's line, less the same in that metal's own oxide, were 92% (0.23 eV) off in r²SCAN, which misses that bar, though the sources themselves scatter by 0.1 to 0.3 eV. The shifts of metal–metal bonds in GaSe and InSe had the right sign and were 33% too small, but are too few for a test. No shift at a vacancy or a hydride was checked.", "series": "XPS shifts: added H atoms in amorphous In–Ga–Zn oxide (In:Ga:Zn = 2:2:1)", "cell": {"name": "cell 1, site 90, from a later search", "atoms_with_no_defect": "In28 Ga28 Zn14 O98", "side_Å": 12.92, "film's_density_g/cm³": 5.88}, "charge": "+1", "hydrogen_is": "a hydroxyl", "atoms_within_4_Å_of_the_defect_or_described_below,_by_their_numbers_in_this_cell,_xyz_in_Å": "H 168: 0.00 0.00 0.00; O 167: -0.49 -0.02 -0.86; O 132: 0.98 -0.22 1.49; O 159: -0.03 -2.64 0.18; In 21: 0.32 -1.95 -1.86; Zn 56: -1.87 -2.06 0.78; O 123: -2.66 -0.42 1.14; In 11: -0.27 1.74 -2.40; Zn 58: 0.39 1.08 2.75; In 16: -2.83 0.08 -0.94; O 106: 2.99 -0.41 -0.54; In 0: 1.34 -2.33 1.74; O 160: -0.54 3.07 -0.80; O 71: 1.21 -0.38 -2.98; In 14: 2.95 0.57 1.31; O 103: -1.43 1.93 2.35; O 90: -2.02 0.55 -2.83; O 145: -2.88 -2.02 -1.12; In 1: -2.08 2.99 0.59; Ga 46: -2.70 0.59 2.63; In 15: 2.96 0.64 -2.46; O 72: 1.73 2.35 -2.61", "about_this_form": ["The film doesn't go back once this defect is undone, so its changes include a lasting rearrangement."], "atoms": [{"line": "O 1s of atom 167", "is": "a hydroxyl's O", "neighbours_(and_how_many_O_each_metal_has)": "In at 2.32 Å (6 O), In at 2.34 Å (5 O), In at 2.35 Å (6 O); H at 0.989 Å", "from_the_defect_Å": 0.99, "in_the_perfect_film": "Zn at 1.94 Å (4 O), In at 2.17 Å (5 O), In at 2.23 Å (6 O), In at 2.29 Å (6 O)", "moved_from_there_Å": 0.91, "initial-state_shift_in_r²SCAN_eV": -0.07, "of_which_the_change_from_the_perfect_film_eV": 0.4, "shift_with_the_hole_eV": {"r²SCAN": 0.33, "LAK": 0.42, "HSE06": 0.31}}, {"line": "Zn 2p of atom 56", "is": "the most changed metal within 4 Å", "neighbours": "O at 1.85, 1.93, 2.03 and 2.15 Å; nearest metal Ga at 2.71 Å", "from_the_defect_Å": 2.89, "in_the_perfect_film": "O at 1.92, 1.94, 1.94 and 2.07 Å; nearest metal In at 3.03 Å", "moved_from_there_Å": 2.12, "initial-state_shift_in_r²SCAN_eV": 0.46, "of_which_the_change_from_the_perfect_film_eV": 0.56, "shift_with_the_hole_eV": {"r²SCAN": 0.45, "LAK": 0.44, "HSE06": 0.44}}], "other_atoms_within_4_Å": {"columns": "the atom (and its neighbours), its distance from the defect in Å, its initial-state shift in r²SCAN, and the change in that from the perfect film, in eV", "rows": ["O 132 (In2Zn, was In2Zn2) 1.80 -0.43 -0.26", "O 159 (In2GaZn) 2.64 0.09 0.14", "In 21 (6 O) 2.71 0.10 0.23", "O 123 (InGaZn) 2.93 -0.05 -0.21", "In 11 (6 O, was 5 O) 2.98 -0.24 0.10", "Zn 58 (4 O) 2.98 0.20 -0.01", "In 16 (5 O) 2.98 -0.06 -0.01", "O 106 (In2Ga) 3.06 -0.29 -0.04", "In 0 (5 O) 3.20 -0.19 -0.09", "O 160 (In3) 3.22 -0.59 -0.14", "O 71 (In4, was In3) 3.24 -0.29 0.51", "In 14 (5 O, was 6 O) 3.27 -0.36 -0.23", "O 103 (InGaZn2) 3.36 0.64 0.13", "O 90 (In2Ga) 3.51 -0.40 -0.20", "O 145 (InGaZn, was InGa2) 3.69 -0.06 0.19", "In 1 (5 O) 3.69 -0.07 -0.16", "Ga 46 (4 O) 3.81 0.09 -0.22", "In 15 (6 O) 3.90 -0.32 0.06", "O 72 (In2Ga) 3.91 -0.46 -0.05"]}, "initial-state_shifts_in_r²SCAN_of_the_cell's_97_O_other_than_a_hydroxyl's": {"mean_change_from_the_perfect_film_of_the_10_within_4_Å_eV": 0.01, "greatest_eV": {"here": 1.04, "at_the_same_sites_in_the_perfect_film": 1.0}, "number_over_+0.8_eV": {"here": 2, "at_the_same_sites_in_the_perfect_film": 2}}, "rough_addition_to_the_shifts_beside_the_defect_if_it_were_alone,_with_no_background_or_free_carriers,_as_a_point_charge_in_the_film's_calculated_static_permittivity_eV": 0.21, "mean_seconds_for_one_hole_on_16_vCPUs,_with_the_last_two_starting_from_r²SCAN's_orbitals": {"the start in PBEsol": 268, "r²SCAN": 502, "LAK": 568, "HSE06": 2953}, "run_times": ["r²SCAN ground state, with core levels and field gradients, in VASP, 2 runs (168 to 169 atoms): 682 to 822 s each on 16 vCPUs (AMD EPYC, Intel Xeon).", "single points with a core hole in r²SCAN, then LAK, then HSE06, in VASP, 2 runs (169 atoms): 4,103 to 4,480 s each on 16 vCPUs (AMD EPYC).", "LAK ground state, with core levels and field gradients, in VASP (169 atoms): 789 s on 16 vCPUs (AMD EPYC).", "HSE06 ground state, with core levels and field gradients, in VASP (169 atoms): 2,221 s on 16 vCPUs (Intel Xeon)."]}